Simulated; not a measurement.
{"formula": "LaPdCuGa2", "space_group": "I-4m2", "property": "optical response and colour of a metal", "method": {"name": "r²SCAN", "program": "dft", "known_error": "In our tests on 21 metals, its reflectance near 633 nm missed the measured one by 4 percentage points in the median, but by 19 to 28 in copper, TiN and AuAl₂, and in an earlier test by 38 in VN."}, "notes": ["The spectrum is that of independent particles, without local fields or spin–orbit coupling. The free electrons' damping isn't calculated, but taken as 0.1 eV. The transitions between bands are smeared by 0.1 eV, and their lifetimes, which would smooth peaks and dips, are left out.", "A reflectance is a flat surface's at normal incidence, and the colour is that of its mirror reflection in daylight. They and ε are means over polarisations. The film is free-standing and has that mean ε, and the sunlight is AM1.5G. The sphere is far smaller than the wavelength, and a value for a range is a mean over photon energy.", "r²SCAN puts the filled d bands of Cu too high, so any transitions from them begin too low, in a true metal by some tenths of an eV. r²SCAN misplaces the f levels of La, so the transitions from or to them are unreliable.", "The lowest plasmon is taken as the first energy at which ε₁ rises through zero with an ε₂ under 2, or under 5 if that zero is sharp. The strongest peak of energy loss can lie far higher. Over 8 eV ε₁ often grazes zero, so the plasmon can be many eV wide, and another zero could have counted. Its energy hasn't been tested against measurement."], "values": {"unscreened_plasma_energy_of_free_electrons_eV": 4.81, "least_unscreened_plasma_energy_over_polarisations_eV": 4.61, "polarisation_of_plasmon_and_onset": "along c", "lowest_plasmon_eV": 13.24, "interband_onset_eV": null, "reflectance_percent": {"450 nm": 41, "550 nm": 50, "633 nm": 60, "650 nm": 61}, "permittivity_at_633_nm": {"ε1": -5.4, "ε2": 11}, "interband_ε2": {"0.5 eV": 97, "0.75 eV": 42, "1 eV": 31, "1.25 eV": 18, "1.5 eV": 13, "2 eV": 10, "3 eV": 7.1, "5 eV": 8.5}, "plasmonic_quality_−ε1/ε2_at_633_nm": 0.51, "colour_CIELAB": {"L*": 77, "a*": 4, "b*": 12, "C*": 13}, "sunlight_absorbed_by_an_opaque_piece_percent": 36, "daylight_through_a_10_nm_film_percent": 41, "width_of_hyperbolic_range_eV": 0.0, "absorption_of_a_small_sphere_in_water_um2_per_um3": {"400 to 700 nm": 28, "700 to 1350 nm": 5.5}, "mean_interband_ε2_from_800_to_2500_nm": 34}, "structure": {"cell": {"a": 4.424, "c": 9.782}, "sites": [["La", "2a", 0, 0, 0], ["Pd", "2c", 0, 0.5, 0.25], ["Cu", "2d", 0, 0.5, 0.75], ["Ga", "4e", 0, 0, 0.37]], "relaxed_in": "r²SCAN", "starting_structure": "a calculated one from the Alexandria database"}, "ground_state": {"method": "r²SCAN", "program": "dft", "energy_above_hull_meV_per_atom": 46, "magnetic_order": "none"}, "notes_on_the_results": {"notes": ["The free electrons' plasma energy is 4.81 eV (4.6 across c and 5.2 along c). The plasmon is given for light polarised along c, where the crystal conducts best. That polarisation's ε₁ first rises through zero at 2.61 eV, but with an ε₂ of 5.9 that is too damped to count as a plasmon. The lowest zero that is sharp, or has little loss, is the plasmon at 13.24 eV.", "Up to 8 eV, the mean ε₂ of the transitions between bands has a local peak of 9.8 at 4.3 eV. For light polarised along c, the ε₂ of the transitions between bands is already over 1 at 0.3 eV, the lowest energy that is looked at, so no onset is given. A clear window, in which it stays under 1 just above the plasmon, is looked for only where the plasmon lies under 5 eV.", "At 633 nm, by axis, ε is −3.8 + 13i across c and −8.5 + 5.7i along c. Depending on the polarisation, it reflects 53% across c and 72% along c, a contrast of 18 points by the unrounded values.", "Between 0.5 and 5 eV, a small sphere of it in water absorbs with its most prominent peak at 3.07 eV, where its cross-section for each volume is 38 μm² per μm³ and ε is −0.45 + 6.8i for the polarisation that absorbs most. By 5 eV that cross-section has risen further, to 56. The sphere's plasmon needs ε₁ near −3.5 and a small ε₂.", "From 2.62 eV to 3.12 eV, ε₁ is negative for one polarisation and positive for another, and that is the widest of several such stretches. But to count as hyperbolic it has to be larger in size than ε₂ in both, and no such range is 0.05 eV wide. Within that stretch it comes nearest at 2.72 eV, where ε is −1.8 + 8.7i across c and 0.99 + 6.8i along c."]}, "run_times": {"this_property": ["r²SCAN single point with independent-particle optics (5 atoms, 600 k-points, 85 bands, k·p interpolation between the k-points): 51 s on 4 vCPUs (AMD EPYC)."]}}